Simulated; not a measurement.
{"formula": "YNiRhSn", "space_group": "F-43m", "property": "orbital make-up of the electronic states", "method": {"name": "r²SCAN, with Löwdin's projections of the states", "program": "our DFT code", "known_error": "In our tests on 61 crystals, our DFT code and VASP agreed within 0.05 eV on a centre and 1 point on a share nine times in ten, but another choice of orbitals often changes a share by 10 to 60% of itself, and typically moves a centre by 0.1 eV, or by 0.3 for an early metal's d and 0.7 for a metal's p."}, "notes": ["Our DFT code projects the states on free atoms' orbitals, made orthogonal by Löwdin's method, and our own script averages over energy, so counts and shares are approximate.", "A shell's centre is the mean energy of the middle 80% of its filled states, over all its element's atoms, and its marks are the means around their 10% and 90% points. Its count includes its share of the bonds, so a formally empty shell has one too.", "Energies are from the Fermi level, and states are counted down to −12 eV, or −17 for Y 4d, Sn 5s and Sn 5p. A shell may have gaps between its marks, so its centre is a mean and needn't be a level. Weight in a distant band can pull a mark far out, and the centre too.", "Densities of states are of both spins, and are converged to about 5%, except beside narrow peaks and in dips. Those at the Fermi level are averaged over about 0.1 eV, so beside a steep edge they take in its tail.", "The rest of the states lies in shells that aren't named, such as most elements' outer s, or in no orbital, as between the atoms. Most metals' empty p shells aren't projected on, so their neighbours' counts and shares take in part of that weight.", "The d shell of Y is wide enough to take in part of the neighbours' states, so its weight in the filled states and at the Fermi level can be too high.", "These states are calculated without spin–orbit coupling, which would split Sn 5p."], "caution": "The crystal's structure or ground state is in some doubt; see the notes after the results.", "structure": {"cell": {"a": 6.542}, "sites": [["Y", "4a", 0, 0, 0], ["Ni", "4c", 0.25, 0.25, 0.25], ["Rh", "4d", 0.75, 0.75, 0.75], ["Sn", "4b", 0.5, 0.5, 0.5]], "relaxed_in": "r²SCAN", "starting_structure": "a calculated one from the Open Quantum Materials Database"}, "values": {"filled_shells": {"Y 4d": {"electrons_per_atom": 2.3, "centre_eV": -2.83, "lower_mark_eV": -6.5, "upper_mark_eV": -0.7}, "Ni 3d": {"electrons_per_atom": 8.9, "centre_eV": -1.82, "lower_mark_eV": -2.9, "upper_mark_eV": -0.9}, "Rh 4d": {"electrons_per_atom": 8.5, "centre_eV": -2.46, "lower_mark_eV": -4.0, "upper_mark_eV": -1.1}, "Sn 5s": {"electrons_per_atom": 1.3, "centre_eV": -8.34, "lower_mark_eV": -9.1, "upper_mark_eV": -4.6}, "Sn 5p": {"electrons_per_atom": 2.9, "centre_eV": -3.47, "lower_mark_eV": -5.1, "upper_mark_eV": -0.8}}, "states_at_the_fermi_level_per_eV_per_atom": 0.51, "mean_states_per_eV_per_atom_in_ranges_from_the_fermi_level": {"−1.5 to 0 eV": 0.84, "−0.3 to 0 eV": 0.65, "0 to 0.3 eV": 0.56, "0 to 1.5 eV": 0.43}, "shares_at_the_fermi_level_percent": {"Ni 3d": 30, "Rh 4d": 29, "Y 4d": 16, "Sn 5p": 15, "Sn 5s": 1, "the rest": 8}, "states_at_the_fermi_level_per_eV_per_atom_of_its_element": {"Y 4d": 0.32, "Ni 3d": 0.62, "Rh 4d": 0.6, "Sn 5s": 0.027, "Sn 5p": 0.32}}, "ground_state": {"method": "r²SCAN", "program": "our DFT code", "energy_above_hull_meV_per_atom": 131, "magnetic_order": "antiferromagnetic"}, "notes_on_the_results": {"notes": ["Within 1.5 eV of the Fermi level the density of states, per eV and atom and averaged over about 0.1 eV, is highest (2.55) at the lower end of that range. Within 1.5 eV of the Fermi level it is lowest (0.11) at −0.75 eV.", "The remaining notes are on the crystal's structure and ground state.", "Only some starts reach its moments, and DFT often gives such a metal moments that the real one lacks, so this one's may not be real."]}, "run_times": {"this_property": ["Our DFT code, r²SCAN single point with density of states (8 atoms, 9×9×9 k-mesh, 17×17×17 k-mesh for the density of states, spin-polarised): 47 s on 16 vCPUs (AMD EPYC)."]}}